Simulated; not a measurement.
{"formula": "Sc2Pt4Si3", "space_group": "Cmce", "property": "plasma frequency and Fermi velocity", "method": {"name": "r²SCAN", "program": "The DFT code and BoltzTraP2 26.3.1", "known_error": "In our tests on 28 metals, its plasma frequencies missed the measured ones by 13% in the median and were mostly too high, most of all in the magnets Fe and FeSn, at 1.7 and 2.6 times the measured."}, "notes": ["BoltzTraP2 interpolated the bands from 2380 irreducible k-points. The sums over the Fermi surface are at 300 K, without spin–orbit coupling. The plasma frequency is Drude's, unscreened. All electrons are taken to have one mean free path λ, which isn't calculated. Correlations that make electrons heavier are left out."], "structure": {"cell": {"a": 5.431, "b": 14.558, "c": 7.166}, "sites": [["Sc", "8f", 0, 0.1014, 0.3969], ["Pt", "8e", 0.25, 0.4368, 0.25], ["Pt", "8f", 0, 0.1797, 0.0253], ["Si", "4a", 0, 0, 0], ["Si", "8e", 0.25, 0.2649, 0.25]], "relaxed_in": "r²SCAN", "starting_structure": "a calculated one from the Alexandria database"}, "values": {"plasma_frequency_eV": 2.9, "rms_fermi_velocity_1e5_m_per_s": 4.1, "resistivity_times_mean_free_path_1e-16_ohm_m2": 26.1, "lowest_plasma_frequency_eV": 2.82, "highest_plasma_frequency_eV": 2.94, "resistivity_times_mean_free_path_along_best_axis_1e-16_ohm_m2": 25.8, "resistivity_times_mean_free_path_along_worst_axis_1e-16_ohm_m2": 26.5}, "ground_state": {"method": "r²SCAN", "program": "dft", "energy_above_hull_meV_per_atom": 74, "magnetic_order": "none"}, "notes_on_the_results": {"notes": ["The plasma frequency is 2.94 eV along a, 2.93 along b and 2.82 along c, with a root mean square of 2.90. On their own k-mesh, these sums have 0.30 states per eV and atom at the Fermi level.", "The resistivity times λ is 25.8 × 10⁻¹⁶ Ω m² along b, 26.0 along a and 26.5 along c, with a harmonic mean of 26.1."]}, "run_times": {"this_property": ["r²SCAN single point with band energies, 11 runs (18 atoms, 160 k-points): from 11 s (bands at 136 k-points) to 76 s (bands at 793 k-points) on 16 vCPUs, summing to 7.5 min.", "BoltzTraP2, band interpolation and Boltzmann transport, 5 runs (18 atoms): from 3 s (8 bands, 70 irreducible k-points) to 29 s (8 bands, 2,380 irreducible k-points) on 4 vCPUs (Intel Xeon), summing to 46 s.", "Together these used 2.1 vCPU-hours."]}}